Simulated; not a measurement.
{"formula": "PbCuO2Cl", "space_group": "Cmcm", "property": "electric field gradients and quadrupole couplings", "method": {"name": "r²SCAN+U (U = 3 eV on Cu)", "program": "dft", "known_error": "In our tests on 74 crystals, none a known magnet or with a U, 83 quadrupole couplings lay typically 10% from the measured ones, but small ones can be far off, and in four salts with nearly degenerate d orbitals Fe's Mössbauer splittings were mostly 1.6 to 3 times too large."}, "notes": ["The gradients are for atoms at rest. Vzz is the tensor's principal value of largest size. A coupling is the size of eQVzz/h, for the isotope's tabulated quadrupole moment Q (Stone, IAEA, INDC(NDS)-0833, 2021).", "Spin–orbit coupling is left out, which can move the gradients at and beside Pb. In our tests it moved some heavy elements' by next to nothing, and Bi's in Bi₂Se₃ by over half.", "We haven't compared a gradient at Pb with measurement, so the known error doesn't cover it.", "The remaining notes are on the crystal's structure and ground state.", "r²SCAN+U puts Cu's and Ag's filled d levels too high, so such a compound's gap is typically 0.8 to 1.5 eV too narrow, and can close."], "caution": "Some of these results are doubtful; see the notes after them.", "values": {"sites": {"Pb": {"Vzz_1e21_V_per_m2": -0.96, "asymmetry": 0.94}, "Cu": {"Vzz_1e21_V_per_m2": -12.5, "asymmetry": 0.09, "Vzz_axis": "along b", "isotope": "63Cu", "quadrupole_coupling_size_MHz": 66.5, "highest_NQR_line_MHz": 33.3}, "O": {"Vzz_1e21_V_per_m2": -10.5, "asymmetry": 0.04, "isotope": "17O", "quadrupole_coupling_size_MHz": 6.5, "highest_NQR_line_MHz": 1.95}, "Cl": {"Vzz_1e21_V_per_m2": -1.6, "asymmetry": 0.57, "isotope": "35Cl", "quadrupole_coupling_size_MHz": 3.17, "highest_NQR_line_MHz": 1.67}}}, "structure": {"cell": {"a": 5.48, "b": 12.241, "c": 5.315}, "sites": [["Pb", "4c", 0, 0.1281, 0.25], ["Cu", "4c", 0, 0.4908, 0.25], ["O", "8e", 0.2716, 0, 0], ["Cl", "4c", 0, 0.7494, 0.25]], "relaxed_in": "r²SCAN+U (U = 3 eV on Cu)", "starting_structure": "a calculated one from the Alexandria database"}, "ground_state": {"method": "r²SCAN+U", "program": "dft", "energy_above_hull_meV_per_atom": 65, "magnetic_order": "none"}, "notes_on_the_results": {"notes": ["By Löwdin's projections, Cu's d orbitals hold 9.19 electrons, and dxy + dx²−y² − (dxz + dyz)/2 − dz² is −0.69, with z along the axis of Vzz. These counts move charge from anions to cations, so they compare only between sites with like neighbours, and to about 0.03 electron. A positive imbalance makes Vzz more positive, but uneven p orbitals, which aren't counted, often outweigh it.", "Where the asymmetry is near 1, Vzz's sign and axis say little."]}, "run_times": {"this_property": ["r²SCAN+U single point with electric field gradients (10 atoms, 200 k-points): 27 s on 4 vCPUs (Intel Xeon).", "r²SCAN+U single point (10 atoms, 200 k-points): 26 s on 4 vCPUs (Intel Xeon).", "Together these used 3.5 vCPU-minutes."]}}